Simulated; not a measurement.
{"formula": "Ag4V2O7", "space_group": "Pbca", "property": "a calculation that gave no result", "of": "relaxed structure and ground state", "method": {"name": "HSEsol", "program": "dft", "in_general": "The crystal is relaxed with density functional theory in a plane-wave PAW code, using HSEsol, a hybrid of PBEsol with a quarter of exact exchange at short range, with spin. DFT starts from a learned potential's guess (PET-MAD or PET-OMat) where that lies near the starting structure, and from the starting structure too where the guess goes far. A few collinear magnetic orders are tried wherever a moment survives, and the relaxation keeps the starting symmetry unless such an order lowers it. All this is at 0 K, for perfectly ordered crystals, without zero-point energy, spin–orbit coupling, a Hubbard U or long-range dispersion forces. Here r²SCAN relaxes each crystal first and searches its magnetic orders. HSEsol then relaxes it again on a coarser k-mesh, and its energy is corrected to the usual mesh by the change that r²SCAN shows between the two. In HSE06, where we tested it, that leaves an error of about 2 meV per atom in an insulator, and up to 20 in a metal. Where both functionals give a crystal no moments and a gap of over 0.15 eV, and r²SCAN shows that the coarser mesh displaces its structure, that is corrected in the same way."}, "notes": ["Its times may leave out other runs that it had begun."], "structure": {"relaxed_in": null, "starting_structure": "a measured one from the Crystallography Open Database", "before_relaxation": {"space_group": "Pbca", "cell": {"a": 10.89, "b": 13.925, "c": 18.82}, "sites": [["Ag", "8c", 0.0009, 0.1409, 0.0898], ["Ag", "8c", 0.0018, 0.6235, 0.9165], ["Ag", "8c", 0.0091, 0.1146, 0.4176], ["Ag", "8c", 0.009, 0.1303, 0.9141], ["Ag", "8c", 0.2228, 0.1011, 0.6733], ["Ag", "8c", 0.2485, 0.1221, 0.3294], ["Ag", "8c", 0.2493, 0.1295, 0.8355], ["Ag", "8c", 0.2488, 0.1576, 0.161], ["V", "8c", 0.0142, 0.7493, 0.743], ["V", "8c", 0.0174, 0.0166, 0.2421], ["V", "8c", 0.2451, 0.0032, 0.9981], ["V", "8c", 0.2446, 0.7291, 0.5012], ["O", "8c", 0.01, 0.0818, 0.7089], ["O", "8c", 0.032, 0.622, 0.2105], ["O", "8c", 0.065, 0.5067, 0.3347], ["O", "8c", 0.085, 0.74, 0.324], ["O", "8c", 0.095, 0.6945, 0.6786], ["O", "8c", 0.127, 0.6926, 0.0009], ["O", "8c", 0.132, 0.0846, 0.0049], ["O", "8c", 0.144, 0.2381, 0.7584], ["O", "8c", 0.159, 0.5031, 0.0694], ["O", "8c", 0.168, 0.232, 0.4251], ["O", "8c", 0.168, 0.6114, 0.5003], ["O", "8c", 0.172, 0.0289, 0.2271], ["O", "8c", 0.172, 0.2333, 0.5783], ["O", "8c", 0.179, 0.5078, 0.9175]]}}, "notes_on_the_results": {"notes": ["For this cell, the hybrid's levels need more than 48 GiB of memory, and no run with more gave a result here."]}, "run_times": {"this_calculation": ["The learned potential PET-OMat, first guess at the structure, which DFT may not use (208 atoms): 1.9 min on 4 vCPUs (AMD EPYC).", "r²SCAN single point, 3 runs (208 atoms): from 2.3 min (4 k-points, spin-polarised) to 3.8 min (18 k-points) on 16 vCPUs, summing to 8.7 min.", "r²SCAN relaxation, 3 runs (208 atoms, 4 k-points): from 2.0 min (2 steps) to 8.7 min (15 steps) on 16 vCPUs, summing to 15 min.", "The DFT code, check of an input that wasn't run, unfinished: 93 s on 32 vCPUs (Intel Xeon).", "Together these used 7.2 vCPU-hours."]}}